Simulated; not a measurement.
{"film": "amorphous In–Ga–Zn oxide (In:Ga:Zn = 1:1:2)", "defect": "two H in an oxygen vacancy", "method": "Plane-wave PAW DFT in VASP 6.6.1, with the potentials In_d, Ga_d_GW, Zn, O and H, at 450 eV, in a periodic amorphous cell of about 72 metal atoms, made self-consistent at the one k-point (¼, ¼, ¼). Each run begins with a rough one in PBEsol, which in a charged cell gives a BRMIX warning, as it starts from neutral atoms. Every run is a single point at a structure that r²SCAN relaxed in our DFT code, in a cell that a learned potential had quenched. A defect's structure is a minimum from a search about one site. It needn't be the lowest there, nor its charge the stable one. The cell has one defect for about 100 O, and a uniform background cancels any charge. Its O are matched to the perfect film's by the least movement, which also names any vacant site, and a distance from the defect is from the nearest of that site and its H. r²SCAN and LAK are meta-GGAs, and HSE06 is a screened hybrid. A quadrupole coupling, as NMR sees it, is C_Q = eQV_zz/h, where V_zz is the largest principal value in size of the electric field gradient at the nucleus, with the atoms at rest and no spin. η is that tensor's asymmetry, from 0 to 1, and near 1 the sign of C_Q means little. Q is 2.85783 for ²H, −25.58 for ¹⁷O, 772 for ¹¹⁵In, 107 for ⁷¹Ga and 122 for ⁶⁷Zn, in mb (Pyykkö, Mol. Phys. 116, 1328, 2018), the last good to 8%. The cores are frozen, so their polarisation is left out. The atoms described are any H, any hydroxyl's O, the nearest metal to any H on metal and, where electrons are trapped, the nearby metal or pair of metals whose spheres gain most s electrons in r²SCAN. Beside an H, those must also match the metals that hold the electrons in our DFT code. If that leaves no O or no metal, the most changed one is added, which is that within 4 Å whose 1s level the defect moves most, up or down. In, Ga and Zn count as bonded to O within 2.65, 2.35 and 2.5 Å, and to H within 2.45, 2.2 and 2.25, and H to O within 1.3.", "film's_making": "The film is modelled by 8 cubic, periodic and stoichiometric cells of 162 atoms, with no surface and no hydrogen of their own. A learned potential cooled each from a melt, at 30 K/ps from 1,900 to 700 K, at no pressure. Most compositions were cooled more slowly, but those like this one then tend to crystallise. r²SCAN relaxed the cells to zero pressure, though a cube keeps a shear stress of about 1 GPa, and aged them: it put a vacancy (neutral, and +2) or a proton at each O, or a hydride beside each metal atom, relaxed, undid that and relaxed again, and kept any form that was over 0.04 eV lower with no O–O or metal–metal bond. A wider search can still find lower ones. A sputtered or ALD film isn't made so, and its structure may differ.", "known_errors": "Against PySCF's r²SCAN with all electrons in 11 small molecules, the gradients at In, Ga and Zn were on average 10 to 12% too small with the usual potentials, and 2 to 4% with semicore ones, which free the next s and p shells. With either they were about 4% too small at O, and 3% too large at H. In four cells of amorphous InGaZnO₄, semicore potentials raised In's by 10%, Ga's by 9% and Zn's by 4%. No value here is corrected for that. In five defects' cells with the usual potentials, a cutoff of 600 eV or four k-points moved an element's in r²SCAN by under 1% on average. No larger cell was tried, and no second code has repeated a film.", "lab_check": "Against seven measured couplings of Zn, Ga and O in crystalline oxides and hydroxides, r²SCAN's median miss was 20%, which misses our bar of 15%, LAK's 20% and HSE06's 18%. r²SCAN's were 20 to 26% too small at three Ga, 43% at the one Zn, and up to 17% too large at three O. With semicore potentials, which we tried afterwards, its median miss was 18%. We found none at In or H, or in a film.", "series": "Quadrupole couplings: pairs of H in oxygen vacancies in amorphous In–Ga–Zn oxide (In:Ga:Zn = 1:1:2)", "cell": {"name": "cell 1, site 73", "atoms_with_no_defect": "In18 Ga18 Zn36 O90", "side_Å": 12.81, "film's_density_g/cm³": 5.67}, "charge": "0", "hydrogen_is": "two H on metals", "metals_about_the_vacant_site_in_the_perfect_film": "In2Zn2", "atoms_within_4_Å_of_the_defect_or_described_below,_by_their_numbers_in_this_cell,_xyz_in_Å": "the vacant site: -0.78 -1.00 -0.09; H 161: 0.00 0.00 0.00; H 162: -1.61 -1.54 0.01; Zn 65: 1.28 -0.97 0.55; In 11: -2.04 -1.89 -1.61; Zn 56: -1.18 -2.06 1.73; In 16: -1.01 1.43 0.61; O 81: -1.55 -0.15 2.19; O 142: 0.55 -2.73 1.29; O 74: -3.04 -2.57 1.90; O 133: -1.14 1.70 -1.60; O 159: 2.07 0.50 1.50; O 150: 2.34 -1.18 -1.04; Zn 36: -4.19 -2.95 0.39; O 97: -3.67 -3.16 -1.53; O 158: 0.50 3.00 0.37; Zn 52: -3.43 -0.65 2.33; O 102: -0.72 -3.66 -2.05; Zn 59: 2.29 2.12 0.39; O 103: -3.47 -0.25 -2.21; O 156: -1.15 -1.11 -3.32; Zn 55: -0.61 0.80 -3.13; In 1: 0.24 -4.41 -0.23; O 100: -0.99 2.58 2.49; O 83: -2.99 2.23 0.25; O 122: -1.48 -5.22 0.81; O 82: 2.86 2.06 -1.44; O 160: -5.45 -1.54 -0.02; Zn 49: -0.28 3.54 -1.49; Zn 47: 3.56 0.25 -1.47; Zn 40: -1.00 1.03 3.64; Zn 41: -3.10 1.82 -1.71", "nuclei": [{"nucleus": "²H of atom 161", "is": "an H on metal", "neighbours_(and_how_many_O_each_metal_has)": "Zn at 1.70 Å (3 O), In at 1.85 Å (5 O); nearest O at 2.60 and 2.61 Å; H at 2.23 Å", "C_Q_MHz": {"r²SCAN": 0.068, "LAK": 0.07, "HSE06": 0.071}, "η": {"r²SCAN": 0.18, "LAK": 0.18, "HSE06": 0.19}}, {"nucleus": "²H of atom 162", "is": "an H on metal", "neighbours_(and_how_many_O_each_metal_has)": "In at 1.71 Å (4 O), Zn at 1.84 Å (3 O); nearest O at 2.58 and 2.58 Å; H at 2.23 Å", "C_Q_MHz": {"r²SCAN": 0.087, "LAK": 0.09, "HSE06": 0.089}, "η": {"r²SCAN": 0.07, "LAK": 0.07, "HSE06": 0.08}}, {"nucleus": "¹⁷O of atom 133", "is": "the most changed O within 4 Å", "neighbours_(and_how_many_O_each_metal_has)": "Zn at 1.84 Å (4 O), Zn at 1.98 Å (4 O), Zn at 2.03 Å (4 O), In at 2.24 Å (5 O)", "from_the_defect_Å": 2.6, "in_the_perfect_film": "Zn at 1.87 Å (4 O), Zn at 2.05 Å (4 O), Zn at 2.06 Å (5 O), In at 2.18 Å (5 O)", "moved_from_there_Å": 0.32, "in_the_perfect_film_in_r²SCAN": {"C_Q_MHz": -3.15, "η": 0.11}, "C_Q_MHz": {"r²SCAN": 2.49, "LAK": 2.37, "HSE06": 2.58}, "η": {"r²SCAN": 0.87, "LAK": 0.85, "HSE06": 0.89}}, {"nucleus": "⁶⁷Zn of atom 65", "is": "the nearest metal to an H on metal", "neighbours": "O at 1.92, 1.93 and 2.04 Å; H at 1.70 Å; nearest metal Zn at 2.94 Å", "from_the_defect_Å": 1.7, "in_the_perfect_film": "O at 1.91, 1.97, 2.02 and 2.10 Å; nearest metal Zn at 2.82 Å", "moved_from_there_Å": 0.3, "in_the_perfect_film_in_r²SCAN": {"C_Q_MHz": 23.5, "η": 0.43}, "C_Q_MHz": {"r²SCAN": 14.5, "LAK": 14.4, "HSE06": 14.8}, "η": {"r²SCAN": 0.57, "LAK": 0.58, "HSE06": 0.58}}, {"nucleus": "¹¹⁵In of atom 11", "is": "the nearest metal to an H on metal", "neighbours": "O at 2.07, 2.08, 2.25 and 2.26 Å; H at 1.71 Å; nearest metal Zn at 2.96 Å", "from_the_defect_Å": 1.71, "in_the_perfect_film": "O at 2.04, 2.07, 2.09, 2.24 and 2.25 Å; nearest metal Zn at 2.98 Å", "moved_from_there_Å": 0.14, "in_the_perfect_film_in_r²SCAN": {"C_Q_MHz": -177, "η": 0.96}, "C_Q_MHz": {"r²SCAN": 278, "LAK": 275, "HSE06": 291}, "η": {"r²SCAN": 0.98, "LAK": 0.97, "HSE06": 0.97}}], "other_atoms_within_4_Å": {"columns": "the atom (and its neighbours), its distance from the defect in Å, C_Q in MHz in the perfect film in r²SCAN, the same here in r²SCAN, LAK and HSE06, and η here in r²SCAN", "rows": ["Zn 56 (3 O and 1 H, was 4 O) 1.84 26.5 35.2 35.4 35.9 0.77", "In 16 (5 O and 1 H, was 5 O) 1.85 212 -161 -162 -165 0.38", "O 81 (InZn3) 2.55 0.95 -0.87 0.73 -0.98 0.65", "O 142 (InZn3) 2.58 -1.46 0.80 0.77 0.83 0.57", "O 74 (Zn4) 2.58 2.10 -2.62 -2.58 -2.60 0.39", "O 159 (InZn2) 2.61 4.36 3.78 3.46 4.00 0.20", "O 150 (GaZn2) 2.82 4.63 4.44 4.01 4.68 0.58", "Zn 36 (4 O) 2.96 23.2 23.1 23.4 23.4 0.08", "O 97 (InGaZn2) 3.03 4.41 3.84 3.62 4.00 0.53", "O 158 (InGaZn2, was GaZn3) 3.07 2.41 -2.58 -2.46 -2.63 0.29", "Zn 52 (4 O) 3.07 -22.6 26.3 26.7 26.8 0.72", "O 102 (In2GaZn) 3.09 4.07 3.56 3.36 3.70 0.14", "Zn 59 (5 O, was 4 O) 3.15 31.8 26.7 27.2 27.1 0.36", "O 103 (In2GaZn) 3.18 -2.29 -1.67 -1.56 -1.77 0.40", "O 156 (In2Zn2) 3.25 -1.23 -1.28 -1.16 -1.37 0.07", "Zn 55 (4 O) 3.29 28.7 -31.3 -31.5 -32.8 0.97", "In 1 (6 O) 3.42 -158 -122 -122 -129 0.85", "O 100 (InGaZn2, was InGaZn) 3.72 3.03 1.23 1.19 1.24 0.74", "O 83 (InGaZn2, was InGaZn) 3.74 4.70 2.67 2.47 2.86 0.96", "O 122 (InGaZn) 3.76 4.96 5.71 5.35 5.92 0.40", "O 82 (GaZn2) 3.81 4.09 4.44 4.20 4.59 0.84", "O 160 (Ga2Zn) 3.83 5.98 6.01 5.62 6.21 0.35", "Zn 49 (4 O) 3.85 15.6 18.8 19.2 19.3 0.61", "Zn 47 (4 O) 3.86 18.0 11.3 11.4 11.4 0.57", "Zn 40 (4 O) 3.91 -15.4 -11.6 -11.7 -12.1 0.87", "Zn 41 (4 O, was 5 O) 3.99 -20.1 -18.3 -18.7 -19.0 0.51"]}, "run_times": ["r²SCAN ground state, with core levels and field gradients, in VASP, 2 runs (162 to 163 atoms): 581 to 602 s each on 16 vCPUs (AMD EPYC, Intel Xeon).", "LAK ground state, with core levels and field gradients, in VASP (163 atoms): 640 s on 16 vCPUs (Intel Xeon).", "HSE06 ground state, with core levels and field gradients, in VASP (163 atoms): 3,763 s on 16 vCPUs (AMD EPYC)."]}